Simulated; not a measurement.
{"formula": "MgPtGa2", "space_group": "Cmcm", "property": "optical response and colour of a metal", "method": {"name": "r²SCAN", "program": "dft", "known_error": "In our tests on 21 metals, its reflectance near 633 nm missed the measured one by 4 percentage points in the median, but by 19 to 28 in copper, TiN and AuAl₂, and in an earlier test by 38 in VN."}, "notes": ["The spectrum is that of independent particles, without local fields or spin–orbit coupling. The free electrons' damping isn't calculated, but taken as 0.1 eV. The transitions between bands are smeared by 0.1 eV, and their lifetimes, which would smooth peaks and dips, are left out.", "A reflectance is a flat surface's at normal incidence, and the colour is that of its mirror reflection in daylight. They and ε are means over polarisations. The film is free-standing and has that mean ε, and the sunlight is AM1.5G. The sphere is far smaller than the wavelength, and a value for a range is a mean over photon energy. The dip is the lowest clear local minimum from 390 to 750 nm, and its place is only rough.", "The lowest plasmon is taken as the first energy at which ε₁ rises through zero with an ε₂ under 2, or under 5 if that zero is sharp. The strongest peak of energy loss can lie far higher. Over 8 eV ε₁ often grazes zero, so the plasmon can be many eV wide, and another zero could have counted. Its energy hasn't been tested against measurement."], "values": {"unscreened_plasma_energy_of_free_electrons_eV": 6.28, "least_unscreened_plasma_energy_over_polarisations_eV": 4.65, "polarisation_of_plasmon_and_onset": "along c", "lowest_plasmon_eV": 14.72, "interband_onset_eV": null, "reflectance_percent": {"450 nm": 50, "550 nm": 58, "633 nm": 64, "650 nm": 65}, "permittivity_at_633_nm": {"ε1": -8.7, "ε2": 14}, "dip_in_reflectance": {"wavelength_nm": 490, "reflectance_percent": 49}, "interband_ε2": {"0.5 eV": 65, "0.75 eV": 34, "1 eV": 26, "1.25 eV": 26, "1.5 eV": 23, "2 eV": 13, "3 eV": 14, "5 eV": 6.5}, "plasmonic_quality_−ε1/ε2_at_633_nm": 0.64, "colour_CIELAB": {"L*": 81, "a*": 4, "b*": 8, "C*": 9}, "sunlight_absorbed_by_an_opaque_piece_percent": 33, "daylight_through_a_10_nm_film_percent": 33, "width_of_hyperbolic_range_eV": 0.0, "absorption_of_a_small_sphere_in_water_um2_per_um3": {"400 to 700 nm": 18, "700 to 1350 nm": 4.2}, "mean_interband_ε2_from_800_to_2500_nm": 31}, "structure": {"cell": {"a": 3.975, "b": 9.223, "c": 7.428}, "sites": [["Mg", "4c", 0, 0.0727, 0.25], ["Pt", "4c", 0, 0.7856, 0.25], ["Ga", "8f", 0, 0.361, 0.0479]], "relaxed_in": "r²SCAN", "starting_structure": "a calculated one from the Open Quantum Materials Database"}, "ground_state": {"method": "r²SCAN", "program": "dft", "energy_above_hull_meV_per_atom": 0, "magnetic_order": "none"}, "notes_on_the_results": {"notes": ["The free electrons' plasma energy is 6.28 eV (6.8 along a, 4.6 along b and 7.2 along c). The plasmon is given for light polarised along c, where the crystal conducts best. With the transitions between bands, the lowest plasmon lies at 14.72 eV, where that polarisation's ε₁ rises through zero and ε₂, with the free electrons' part, is 0.73.", "Up to 8 eV, the mean ε₂ of the transitions between bands has a local peak of 15 at 2.8 eV. For light polarised along c, the ε₂ of the transitions between bands is already over 1 at 0.3 eV, the lowest energy that is looked at, so no onset is given. A clear window, in which it stays under 1 just above the plasmon, is looked for only where the plasmon lies under 5 eV.", "At 633 nm, by axis, ε is −12 + 14i along a, 1.1 + 16i along b and −15 + 11i along c. Depending on the polarisation, it reflects 70% along a, 49% along b and 75% along c, a contrast of 26 points.", "The absorption of a small sphere of it in water has no strong, clear peak between 0.5 and 5 eV, but rises to 81 μm² per μm³ by 5 eV. The sphere's plasmon needs ε₁ near −3.5 and a small ε₂.", "From 1.89 eV to 2.71 eV, ε₁ is negative for one polarisation and positive for another. But to count as hyperbolic it has to be larger in size than ε₂ in both, and no such range is 0.05 eV wide. Within that stretch it comes nearest at 2.44 eV, where ε is −2.9 + 9.8i along a, 5.6 + 18i along b and −4.5 + 8.4i along c."]}, "run_times": {"this_property": ["r²SCAN single point with independent-particle optics (8 atoms, 480 k-points, 51 empty bands, k·p interpolation between the k-points): 34 min on 4 vCPUs (AMD EPYC)."]}}